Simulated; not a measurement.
{"material": "amorphous Ti₀.₉Ta₀.₁O₂.₀₅ on monolayer MoSe₂", "family": "amorphous insulators on monolayer channels", "design": {"channel": "MoSe2", "host": "Ti", "guest": "Ta", "share": 0.1, "nitrogen": 0}, "what": "one periodic stack of amorphous Ti₀.₉Ta₀.₁O₂.₀₅ and monolayer MoSe₂, with two interfaces", "formula": "Mo12Ta4Ti36H8O86Se24", "method": "A stack is periodic, with one perfect trigonal prismatic sheet of 12 formula units between the two faces of a film of the insulator. The film was melted and quenched alone by the learned potential PET-MAD, with every mass set to 25 u, and four hydrogens on each face, which extra anions balance (two H₂O in an oxide). Restraints kept it within 21 Å, the anions apart, and each hydrogen on an anion near its face. That potential, with D3's dispersion, laid the sheet on the film and set the stack's height. Then r²SCAN+rVV10 relaxed its atoms for up to about eight steps at Γ, and r²SCAN at one other k-point lined up the sheet and the film's middle by the potentials at their atoms. The insulator's edges are medians over 6 cells of the glass alone, which PET-MAD quenched and r²SCAN relaxed. They are from PBE0 with 1/ε∞ of exact exchange, in one snapshot of PET-MAD's zero-point and 300 K vibrations. The sheet is cut from the 2H crystal, as r²SCAN+rVV10 relaxes that. Its edges are the free sheet's in HSE06, each moved as spin–orbit coupling moves r²SCAN's. The code is our DFT code, but for the crystal, the spin–orbit shifts and the glass's ε∞, which are VASP's.", "check_against_measurements": {"summary": "This method failed its check, against 20 barriers for holes by photoemission on MoS₂ and WS₂ of one or more layers. A change of insulator was 1.31 eV off (root mean square), where 0.5 was allowed and predicting no change gives 1.28. The values were 1.0 eV off, and the worst, one each of TiO₂ and ZnO, 2.5 eV. Three changes of channel on silica were 0.95 eV off, against 0.57. Six conduction edges by internal photoemission were from 0.4 eV too low to 1.4 eV too high. These figures are from before hydrogen was tethered to the anions in the melt. The channel's gap, which the barrier for electrons subtracts, is unchecked, as are the density, the permittivity and the bonds.", "properties": {}}, "caveats": ["The barriers rest on the dipoles of the film's faces, which the potential and the assumed amount of hydrogen set, and the standard errors leave that out. The potential feels no long-range field, and nothing keeps a film unpolarised. So a stack's barriers are for the film's middle, between faces whose own can differ by 2 eV. An insulator that is grown on a sheet may meet it quite differently, and its screening of the sheet's gap isn't included.", "A stack has a gap if r²SCAN gives it over 0.3 eV at its one k-point. The others are averaged in, and the mean is unsound if they are the majority.", "By our own rule, a cell is partly crystallised if its cations' strongest Bragg peak is over half a perfect crystal's. Glassy ones have 0.15 to 0.4 of it, and some lie between.", "The hybrid's gaps of these glasses can miss those of real films by about 2 eV either way. Silica's is 9.9 eV against a measured 8.9 (Afanas'ev and Stesmans, 2000).", "The quick quench leaves defects in some films, such as molecules of water, or silicon with under four anions."], "this_stack": {"electron_barrier_ev": 0.293, "hole_barrier_ev": 2.562, "r2scan_gap_at_one_k_point_ev": 1.447}, "mean_of_all_stacks": {"electron_barrier_ev": 0.052, "hole_barrier_ev": 2.803, "percent_with_a_gap": 100.0}, "partly_crystallised": false, "strongest_bragg_peak_of_the_cations": 0.225, "closest_pair_across_without_hydrogen": {"atoms": "Se–O", "angstrom": 3.11}, "hydrogens_on_no_anion": 0, "oxygens_with_two_or_more_hydrogens": 0, "quench_ps": 14.4, "structure_from_learned_potential": {"lattice_angstrom": [[11.46, 0.0, 0.0], [-5.73, 9.924, 0.0], [0.0, 0.0, 24.094]], "sites_fractional": [["Mo", 0.1868, 0.6691, 0.0663], ["Se", 0.8561, 0.3367, 0.9995], ["Se", 0.8533, 0.3363, 0.1359], ["Mo", 0.3527, 0.0021, 0.0664], ["Se", 0.0197, 0.6682, 0.9974], ["Se", 0.0207, 0.6701, 0.1349], ["Mo", 0.1866, 0.169, 0.0663], ["Se", 0.8528, 0.8357, 0.9973], ["Se", 0.8549, 0.8359, 0.1331], ["Mo", 0.3525, 0.5019, 0.0661], ["Se", 0.0205, 0.1699, 0.9977], ["Se", 0.0194, 0.1677, 0.1354], ["Mo", 0.5192, 0.8355, 0.066], ["Se", 0.1858, 0.5017, 0.9979], ["Se", 0.1874, 0.5035, 0.1353], ["Mo", 0.5192, 0.3361, 0.0667], ["Se", 0.1874, 0.0031, 0.9971], ["Se", 0.1865, 0.0021, 0.1348], ["Mo", 0.6854, 0.6685, 0.0659], ["Se", 0.3531, 0.3354, 0.9975], ["Se", 0.3524, 0.3358, 0.1353], ["Mo", 0.8537, 0.0033, 0.0659], ["Se", 0.5193, 0.6689, 0.9972], ["Se", 0.5189, 0.6687, 0.1343], ["Mo", 0.6869, 0.1699, 0.0671], ["Se", 0.3528, 0.8358, 0.9973], ["Se", 0.3532, 0.8359, 0.1349], ["Mo", 0.8536, 0.5028, 0.0668], ["Se", 0.5194, 0.1691, 0.9985], ["Se", 0.5192, 0.1691, 0.1354], ["Mo", 0.0215, 0.8362, 0.0655], ["Se", 0.6865, 0.502, 0.9977], ["Se", 0.6862, 0.5031, 0.1352], ["Mo", 0.0212, 0.3357, 0.0675], ["Se", 0.6864, 0.0041, 0.998], ["Se", 0.6864, 0.0021, 0.1346], ["O", 0.8244, 0.1732, 0.7999], ["O", 0.9643, 0.9193, 0.3608], ["O", 0.5801, 0.357, 0.6732], ["O", 0.9891, 0.5597, 0.5083], ["Ti", 0.6682, 0.3907, 0.7359], ["O", 0.6943, 0.7307, 0.5154], ["O", 0.9546, 0.9814, 0.5625], ["O", 0.8806, 0.1951, 0.6232], ["Ti", 0.2419, 0.6143, 0.4361], ["Ti", 0.587, 0.7651, 0.6264], ["Ti", 0.7003, 0.6811, 0.7432], ["O", 0.1877, 0.384, 0.5833], ["Ti", 0.1763, 0.5091, 0.7252], ["Ti", 0.0102, 0.7983, 0.3387], ["O", 0.1322, 0.5698, 0.7912], ["O", 0.4628, 0.4204, 0.5276], ["O", 0.4743, 0.7363, 0.3052], ["O", 0.5064, 0.8194, 0.6707], ["O", 0.4111, 0.4254, 0.6395], ["O", 0.9715, 0.9215, 0.8691], ["O", 0.9176, 0.959, 0.4603], ["O", 0.6134, 0.7578, 0.78], ["O", 0.5806, 0.9882, 0.7517], ["O", 0.3802, 0.0463, 0.719], ["O", 0.9283, 0.7432, 0.2714], ["Ti", 0.5147, 0.9396, 0.4347], ["Ti", 0.639, 0.132, 0.3274], ["O", 0.2332, 0.3337, 0.437], ["O", 0.6624, 0.6919, 0.673], ["O", 0.2056, 0.6913, 0.5716], ["O", 0.0385, 0.3347, 0.7203], ["Ti", 0.1285, 0.7573, 0.5187], ["Ti", 0.4703, 0.9588, 0.6888], ["O", 0.8584, 0.3471, 0.4308], ["O", 0.3319, 0.8894, 0.63], ["O", 0.4654, 0.2415, 0.4529], ["Ti", 0.4137, 0.4067, 0.7134], ["O", 0.1916, 0.9127, 0.3257], ["Ta", 0.1487, 0.7273, 0.6478], ["O", 0.0734, 0.5117, 0.3997], ["Ti", 0.7871, 0.906, 0.5195], ["Ti", 0.9617, 0.3227, 0.3662], ["O", 0.9956, 0.6857, 0.5994], ["O", 0.7548, 0.5003, 0.4827], ["Ta", 0.5784, 0.8867, 0.8147], ["Ti", 0.5178, 0.3846, 0.5959], ["Ti", 0.2461, 0.766, 0.7992], ["O", 0.7061, 0.9835, 0.4758], ["Ti", 0.0146, 0.8793, 0.8031], ["O", 0.4452, 0.7575, 0.4311], ["O", 0.1911, 0.177, 0.5166], ["O", 0.7136, 0.9046, 0.8698], ["O", 0.6904, 0.8133, 0.2411], ["O", 0.2978, 0.2132, 0.3667], ["Ti", 0.294, 0.2094, 0.4496], ["O", 0.5587, 0.5674, 0.4288], ["O", 0.3154, 0.4836, 0.7393], ["O", 0.3413, 0.2108, 0.8515], ["Ti", 0.5015, 0.6387, 0.3743], ["O", 0.6166, 0.9783, 0.3651], ["O", 0.8699, 0.8215, 0.7628], ["O", 0.3971, 0.7724, 0.8322], ["Ti", 0.8443, 0.9598, 0.3881], ["O", 0.3034, 0.9469, 0.8257], ["O", 0.56, 0.2367, 0.7876], ["O", 0.6863, 0.805, 0.3674], ["O", 0.3155, 0.1231, 0.624], ["O", 0.0486, 0.7326, 0.8066], ["O", 0.3866, 0.9628, 0.4037], ["Ti", 0.6478, 0.8958, 0.2963], ["O", 0.2141, 0.9416, 0.5436], ["Ti", 0.2741, 0.3698, 0.3588], ["O", 0.1917, 0.0269, 0.4391], ["O", 0.1104, 0.3301, 0.3304], ["O", 0.9411, 0.6533, 0.386], ["O", 0.7322, 0.2116, 0.5319], ["O", 0.4854, 0.1405, 0.323], ["O", 0.2083, 0.7507, 0.4567], ["O", 0.6404, 0.148, 0.4312], ["O", 0.156, 0.0225, 0.7681], ["Ti", 0.7379, 0.2249, 0.6109], ["O", 0.7288, 0.9216, 0.595], ["Ti", 0.5662, 0.1868, 0.4924], ["O", 0.5647, 0.0764, 0.6296], ["O", 0.6834, 0.5345, 0.5794], ["O", 0.466, 0.0112, 0.5104], ["Ti", 0.9111, 0.0505, 0.6294], ["O", 0.7467, 0.2577, 0.6955], ["Ti", 0.383, 0.0375, 0.583], ["O", 0.3244, 0.2327, 0.7322], ["Ti", 0.2009, 0.0541, 0.6836], ["O", 0.0313, 0.5796, 0.6985], ["O", 0.8334, 0.0279, 0.7011], ["O", 0.7228, 0.3169, 0.8908], ["Ta", 0.8589, 0.196, 0.7246], ["O", 0.9751, 0.2396, 0.507], ["O", 0.0718, 0.0906, 0.6599], ["O", 0.31, 0.5471, 0.3829], ["O", 0.9911, 0.7906, 0.4979], ["Ti", 0.3255, 0.0537, 0.362], ["O", 0.8171, 0.2801, 0.3232], ["O", 0.4442, 0.4898, 0.3287], ["Ti", 0.9166, 0.5269, 0.4388], ["O", 0.1213, 0.8688, 0.6757], ["Ti", 0.815, 0.1819, 0.4687], ["O", 0.5706, 0.488, 0.7595], ["O", 0.2308, 0.5941, 0.6554], ["O", 0.844, 0.0245, 0.3102], ["O", 0.8241, 0.3995, 0.7867], ["O", 0.23, 0.5228, 0.4996], ["O", 0.5963, 0.0494, 0.8574], ["Ti", 0.619, 0.5492, 0.495], ["O", 0.4526, 0.6575, 0.5782], ["Ti", 0.6926, 0.2148, 0.8295], ["O", 0.2839, 0.7864, 0.7283], ["Ti", 0.0723, 0.973, 0.503], ["O", 0.8994, 0.1558, 0.4025], ["O", 0.6274, 0.0332, 0.2662], ["Ta", 0.3544, 0.1106, 0.7906], ["O", 0.8212, 0.4091, 0.6034], ["Ti", 0.1538, 0.3215, 0.5127], ["Ti", 0.2725, 0.5674, 0.5805], ["Ti", 0.8511, 0.5462, 0.5617], ["O", 0.5247, 0.2332, 0.5648], ["Ti", 0.9526, 0.5661, 0.7662], ["O", 0.8082, 0.5785, 0.7347], ["H", 0.4419, 0.6695, 0.2762], ["H", 0.7689, 0.8458, 0.2178], ["H", 0.9098, 0.0159, 0.2885], ["H", 0.8321, 0.7044, 0.2678], ["H", 0.3352, 0.2913, 0.8528], ["H", 0.7334, 0.976, 0.8958], ["H", 0.8826, 0.914, 0.8718], ["H", 0.6625, 0.269, 0.9212]]}, "structure_after_r2scan": {"lattice_angstrom": [[11.46, 0.0, 0.0], [-5.73, 9.924, 0.0], [0.0, 0.0, 24.094]], "sites_fractional": [["Mo", 0.22, 0.6674, 0.0709], ["Se", 0.8887, 0.3352, 0.0023], ["Se", 0.887, 0.3342, 0.1404], ["Mo", 0.3857, 0.9996, 0.0712], ["Se", 0.0533, 0.6671, 0.0018], ["Se", 0.0537, 0.6677, 0.14], ["Mo", 0.22, 0.1665, 0.0707], ["Se", 0.8861, 0.8331, 0.0019], ["Se", 0.8871, 0.8345, 0.1393], ["Mo", 0.3864, 0.5005, 0.0705], ["Se", 0.0542, 0.168, 0.0017], ["Se", 0.0534, 0.1666, 0.1399], ["Mo", 0.5532, 0.8339, 0.0704], ["Se", 0.2196, 0.5005, 0.0018], ["Se", 0.2206, 0.5009, 0.1399], ["Mo", 0.5532, 0.3343, 0.0713], ["Se", 0.2197, 0.9999, 0.0016], ["Se", 0.2197, 0.0002, 0.1402], ["Mo", 0.719, 0.6672, 0.0711], ["Se", 0.3869, 0.3336, 0.0019], ["Se", 0.386, 0.3339, 0.1398], ["Mo", 0.8874, 0.001, 0.0704], ["Se", 0.5532, 0.6674, 0.0014], ["Se", 0.5514, 0.6665, 0.1396], ["Mo", 0.7209, 0.1688, 0.0709], ["Se", 0.3862, 0.8337, 0.0017], ["Se", 0.3872, 0.8336, 0.1401], ["Mo", 0.8869, 0.5009, 0.0712], ["Se", 0.5519, 0.1667, 0.003], ["Se", 0.5533, 0.1671, 0.1401], ["Mo", 0.0536, 0.8339, 0.0708], ["Se", 0.7198, 0.5009, 0.0024], ["Se", 0.7201, 0.5012, 0.1403], ["Mo", 0.0537, 0.334, 0.0713], ["Se", 0.7207, 0.0023, 0.0019], ["Se", 0.7212, 0.0018, 0.1386], ["O", 0.8145, 0.1718, 0.8003], ["O", 0.9542, 0.9239, 0.3591], ["O", 0.5817, 0.355, 0.668], ["O", 0.9797, 0.5627, 0.5063], ["Ti", 0.6611, 0.3877, 0.7326], ["O", 0.6831, 0.731, 0.5156], ["O", 0.941, 0.9811, 0.5607], ["O", 0.8674, 0.194, 0.6211], ["Ti", 0.2317, 0.6152, 0.4338], ["Ti", 0.578, 0.7661, 0.6252], ["Ti", 0.6927, 0.6823, 0.741], ["O", 0.1807, 0.3851, 0.5817], ["Ti", 0.1595, 0.5075, 0.7236], ["Ti", 0.9965, 0.8009, 0.3358], ["O", 0.1203, 0.57, 0.7896], ["O", 0.4527, 0.4234, 0.5282], ["O", 0.4667, 0.7386, 0.303], ["O", 0.4954, 0.8166, 0.67], ["O", 0.4094, 0.4328, 0.6419], ["O", 0.9645, 0.9253, 0.8689], ["O", 0.9056, 0.9584, 0.4593], ["O", 0.6054, 0.759, 0.777], ["O", 0.5823, 0.9929, 0.748], ["O", 0.3783, 0.0481, 0.7197], ["O", 0.9026, 0.7366, 0.2708], ["Ti", 0.5023, 0.9428, 0.4315], ["Ti", 0.6289, 0.1307, 0.3204], ["O", 0.2238, 0.3337, 0.4348], ["O", 0.6631, 0.7001, 0.6703], ["O", 0.195, 0.6925, 0.5704], ["O", 0.0231, 0.3322, 0.7188], ["Ti", 0.1207, 0.7605, 0.5171], ["Ti", 0.4622, 0.9601, 0.6874], ["O", 0.8477, 0.3497, 0.4298], ["O", 0.3238, 0.8901, 0.6288], ["O", 0.4502, 0.2397, 0.4518], ["Ti", 0.3973, 0.4094, 0.7155], ["O", 0.1775, 0.9122, 0.3215], ["Ta", 0.1401, 0.7298, 0.6469], ["O", 0.0633, 0.5116, 0.3981], ["Ti", 0.7727, 0.907, 0.518], ["Ti", 0.9518, 0.3242, 0.3642], ["O", 0.9864, 0.6875, 0.5986], ["O", 0.7455, 0.5043, 0.4805], ["Ta", 0.5716, 0.8894, 0.8121], ["Ti", 0.5101, 0.3864, 0.5963], ["Ti", 0.2362, 0.7664, 0.798], ["O", 0.6967, 0.986, 0.4729], ["Ti", 0.0073, 0.881, 0.8036], ["O", 0.4343, 0.7599, 0.4271], ["O", 0.178, 0.1757, 0.5139], ["O", 0.7023, 0.9043, 0.8681], ["O", 0.7104, 0.8302, 0.2432], ["O", 0.2842, 0.2098, 0.3638], ["Ti", 0.2786, 0.2041, 0.4463], ["O", 0.5453, 0.57, 0.4286], ["O", 0.299, 0.4844, 0.7406], ["O", 0.3454, 0.2132, 0.8519], ["Ti", 0.4906, 0.6406, 0.3721], ["O", 0.6075, 0.9836, 0.3615], ["O", 0.8634, 0.8203, 0.7627], ["O", 0.3902, 0.775, 0.8285], ["Ti", 0.8331, 0.9631, 0.3869], ["O", 0.2898, 0.9456, 0.8232], ["O", 0.5539, 0.2421, 0.7865], ["O", 0.6763, 0.8077, 0.3664], ["O", 0.308, 0.1243, 0.6252], ["O", 0.0384, 0.733, 0.806], ["O", 0.375, 0.9666, 0.4003], ["Ti", 0.6422, 0.896, 0.2932], ["O", 0.2045, 0.9434, 0.5428], ["Ti", 0.2632, 0.3701, 0.3569], ["O", 0.1743, 0.0217, 0.437], ["O", 0.0995, 0.3307, 0.3285], ["O", 0.9338, 0.657, 0.3836], ["O", 0.7191, 0.2113, 0.531], ["O", 0.4734, 0.139, 0.3172], ["O", 0.1998, 0.7527, 0.455], ["O", 0.6292, 0.149, 0.4303], ["O", 0.1475, 0.0247, 0.7669], ["Ti", 0.7277, 0.2276, 0.61], ["O", 0.7158, 0.9241, 0.5931], ["Ti", 0.5534, 0.186, 0.4909], ["O", 0.5549, 0.0772, 0.6279], ["O", 0.6746, 0.5341, 0.578], ["O", 0.4549, 0.0103, 0.5076], ["Ti", 0.8986, 0.0506, 0.6275], ["O", 0.7376, 0.2585, 0.6946], ["Ti", 0.3717, 0.0397, 0.5823], ["O", 0.3165, 0.2323, 0.7308], ["Ti", 0.1873, 0.0556, 0.6836], ["O", 0.0203, 0.5819, 0.6974], ["O", 0.8263, 0.0276, 0.6995], ["O", 0.7224, 0.3171, 0.8919], ["Ta", 0.8444, 0.1918, 0.725], ["O", 0.9658, 0.2414, 0.5061], ["O", 0.0623, 0.0924, 0.6575], ["O", 0.2993, 0.5473, 0.3806], ["O", 0.98, 0.7896, 0.4974], ["Ti", 0.3147, 0.0547, 0.3563], ["O", 0.8062, 0.2814, 0.3213], ["O", 0.4336, 0.4889, 0.3279], ["Ti", 0.9048, 0.5301, 0.4372], ["O", 0.1126, 0.8713, 0.6748], ["Ti", 0.8047, 0.1862, 0.4671], ["O", 0.5597, 0.4891, 0.7549], ["O", 0.2189, 0.5929, 0.6538], ["O", 0.8351, 0.0369, 0.3119], ["O", 0.8169, 0.3984, 0.7847], ["O", 0.2209, 0.5239, 0.4978], ["O", 0.5822, 0.0496, 0.8541], ["Ti", 0.6065, 0.5498, 0.494], ["O", 0.4426, 0.6585, 0.5769], ["Ti", 0.6839, 0.217, 0.8298], ["O", 0.2714, 0.7862, 0.7266], ["Ti", 0.0577, 0.9725, 0.5007], ["O", 0.8921, 0.1606, 0.4025], ["O", 0.619, 0.0298, 0.2611], ["Ta", 0.3459, 0.1128, 0.7896], ["O", 0.8173, 0.4125, 0.6009], ["Ti", 0.1446, 0.3229, 0.511], ["Ti", 0.2625, 0.5686, 0.5791], ["Ti", 0.8433, 0.5498, 0.5601], ["O", 0.511, 0.2325, 0.5629], ["Ti", 0.9432, 0.5673, 0.7661], ["O", 0.7969, 0.5763, 0.7339], ["H", 0.4154, 0.6753, 0.274], ["H", 0.7757, 0.8003, 0.2381], ["H", 0.8988, 0.0341, 0.2868], ["H", 0.8515, 0.6407, 0.2658], ["H", 0.3854, 0.3005, 0.8688], ["H", 0.7184, 0.9709, 0.8962], ["H", 0.8745, 0.9149, 0.8722], ["H", 0.6714, 0.2671, 0.9243]]}, "definitions": "The barrier for holes is the channel's valence edge less the insulator's, and that for electrons is the insulator's conduction edge less the channel's. By our own rule, the glass's valence edge passes over one filled level for every 20 anions, which in oxides usually puts it 0.2 to 0.7 eV under the highest, and with nitrogen can put it further. Its conduction edge passes over up to as many empty levels that are spread over fewer than ten atoms.", "run_times": ["r²SCAN and HSE06 on the channel in our DFT code, 2 runs (3 to 12 atoms): 10 to 58 s each on 16 vCPUs (AMD EPYC).", "melt, quench and vibrations of the glass with PET-MAD, 6 runs (107 atoms): 2,342 to 2,543 s each on 4 vCPUs (AMD EPYC).", "r²SCAN relaxation of the glass in our DFT code, 6 runs (107 atoms): 296 to 766 s each on 16 vCPUs (AMD EPYC).", "levels of the glass in our DFT code, once with HSE06 and twice with dielectric-dependent PBE0, 6 runs (107 atoms): 340 to 568 s each on 16 vCPUs (AMD EPYC, Intel Xeon).", "melt and quench of the film with PET-MAD, 16 runs (134 atoms): 2,154 to 2,543 s each on 4 vCPUs (AMD EPYC, Intel Xeon).", "relaxation of the sheet on the film with PET-MAD and D3, 16 runs (170 atoms): 380 to 1,174 s each on 4 vCPUs (AMD EPYC, Intel Xeon).", "r²SCAN+rVV10 relaxation of the stack in our DFT code, 16 runs (170 atoms): 89 to 233 s each on 16 vCPUs (AMD EPYC, Intel Xeon)."]}